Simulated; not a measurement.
{"formula": "Ta4AlC3", "space_group": "P6_3/mmc", "property": "the optical frequencies, with the atoms that move in each", "method": {"name": "lattice dynamics at Γ, starting from the crystal as relaxed in r²SCAN+D3", "program": "our DFT code", "run_in": "r²SCAN+D3", "as_run": ["Our DFT code calculated the vibrations at Γ by perturbation theory in r²SCAN+D3, for the relaxed crystal."], "in_general": "The harmonic frequencies at the zone centre of the primitive cell are calculated in the ground state's own method and magnetic order, for a metal or an insulator. They leave out the longitudinal shift, anharmonicity and the rest of the zone, so they can't show that a crystal is stable. Against 15 or more crystals' measurements, r²SCAN's and HSE06's highest frequency was typically 2 or 3% off, more if soft. Our DFT code gives the force constants, or VASP the forces on displaced atoms, from which our own scripts take them. The scripts impose the crystal's symmetry and the acoustic sum rule, and find the modes.", "caveats": ["Two forms have this group. This is β, with some Ta in trigonal prisms of C, and α is calculated apart."]}, "notes": ["Our DFT code calculated the vibrations at Γ by perturbation theory in r²SCAN+D3, for the relaxed crystal."], "values": {"lowest_optical_vibration_at_Γ_in_cm⁻¹": 42, "highest_vibration_at_Γ_without_the_longitudinal_shift_in_cm⁻¹": 724}, "structure": {"cell": {"a": 3.078, "c": 24.522}, "sites": [["Ta", "4f", "1/3", "2/3", 0.0547], ["Ta", "4f", "1/3", "2/3", 0.6596], ["Al", "2c", "1/3", "2/3", 0.25], ["C", "2a", 0, 0, 0], ["C", "4e", 0, 0, 0.1105]], "relaxed_in": "r²SCAN+D3", "starting_structure": "a calculated one from the Materials Project"}, "notes_on_the_results": {"notes": ["Optical vibrations at Γ in cm⁻¹, each with the element that has the largest share of its kinetic energy: 42 (×2, 95% Ta), 47 (×2, 92% Ta), 64 (95% Ta), 73 (×2, 97% Ta), 97 (×2, 95% Ta), 98 (92% Ta), 107 (×2, 99% Ta), 128 (×2, 98% Ta), 132 (98% Ta), 132 (×2, 100% Ta), 168 (96% Ta), 185 (99% Ta), 193 (×2, 93% Al), 193 (×2, 93% Al), 207 (99% Ta), 213 (100% Ta), 356 (93% Al), 359 (93% Al), 559 (95% C), 563 (95% C), 568 (×2, 96% C), 569 (×2, 96% C), 631 (×2, 98% C), 631 (×2, 98% C), 643 (×2, 97% C), 644 (×2, 97% C), 657 (98% C), 657 (98% C), 723 (99% C), 724 (99% C).", "Each element's frequency in cm⁻¹, if one of its atoms moved in every primitive cell, all in step, with the other atoms held, as a root mean square over sites and directions: Ta 148, Al 252 and C 619. That leaves out the forces between an atom and its own copies, the nearest 3.1 Å away, so an atom that moved alone could be far faster. The root mean square of all the frequencies at Γ, with the three acoustic ones as zero, is 403 cm⁻¹."]}, "run_times": {"this_calculation": ["Our DFT code, r²SCAN+D3 DFPT Γ-point phonons with their ground state (16 atoms, 512 k-points): 5.3 min on 16 vCPUs (AMD EPYC)."]}}